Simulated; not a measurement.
{"formula": "AgMnOTe", "space_group": "P4/nmm", "property": "optical response and colour of a metal", "method": {"name": "r²SCAN", "program": "dft", "known_error": "In our tests on 21 metals, its reflectance near 633 nm missed the measured one by 4 percentage points in the median, but by 19 to 28 in copper, TiN and AuAl₂, and in an earlier test by 38 in VN."}, "notes": ["The spectrum is that of independent particles, without local fields or spin–orbit coupling. The free electrons' damping isn't calculated, but taken as 0.1 eV. The transitions between bands are smeared by 0.1 eV, and their lifetimes, which would smooth peaks and dips, are left out.", "A reflectance is a flat surface's at normal incidence, and the colour is that of its mirror reflection in daylight. They and ε are means over polarisations. The film is free-standing and has that mean ε, and the sunlight is AM1.5G. The sphere is far smaller than the wavelength, and a value for a range is a mean over photon energy. The dip is the lowest clear local minimum from 390 to 750 nm, and its place is only rough.", "r²SCAN puts the filled d bands of Ag too high, so any transitions from them begin too low, in a true metal by some tenths of an eV. These are the figures of the magnetic order that is given, and can change much with that order. The plasma energy and colour can be far off if the moments are false.", "The lowest plasmon is taken as the first energy at which ε₁ rises through zero with an ε₂ under 2, or under 5 if that zero is sharp. The strongest peak of energy loss can lie far higher.", "The remaining notes are on the crystal's structure and ground state.", "r²SCAN can give a metal moments that are too large, or that the real one lacks, and can choose the wrong order."], "structure": {"origin_choice": 2, "cell": {"a": 3.959, "c": 10.152}, "sites": [["Ag", "2c", 0.25, 0.25, 0.3677], ["Mn", "2c", 0.25, 0.25, 0.9566], ["O", "2a", 0.75, 0.25, 0], ["Te", "2c", 0.25, 0.25, 0.6764]], "relaxed_in": "r²SCAN", "starting_structure": "a calculated one from the Open Quantum Materials Database"}, "values": {"unscreened_plasma_energy_of_free_electrons_eV": 3.61, "least_unscreened_plasma_energy_over_polarisations_eV": 0.1, "polarisation_of_plasmon_and_onset": "across c", "lowest_plasmon_eV": 1.91, "interband_onset_eV": null, "width_of_clear_window_above_plasmon_eV": 0.08, "reflectance_percent": {"450 nm": 29, "550 nm": 19, "633 nm": 15, "650 nm": 21}, "permittivity_at_633_nm": {"ε1": 3.9, "ε2": 0.86}, "dip_in_reflectance": {"wavelength_nm": 620, "reflectance_percent": 14}, "interband_ε2": {"0.5 eV": 22, "0.75 eV": 3.9, "1 eV": 1.7, "1.25 eV": 1.1, "1.5 eV": 0.55, "2 eV": 0.8, "3 eV": 7.8, "5 eV": 6.5}, "colour_CIELAB": {"L*": 51, "a*": -1, "b*": -16, "C*": 16}, "sunlight_absorbed_by_an_opaque_piece_percent": 52, "daylight_through_a_10_nm_film_percent": 75, "width_of_hyperbolic_range_eV": 1.21, "absorption_of_a_small_sphere_in_water_um2_per_um3": {"400 to 700 nm": 10, "700 to 1350 nm": 20}, "mean_interband_ε2_from_800_to_2500_nm": 3.7}, "ground_state": {"method": "r²SCAN", "program": "dft", "energy_above_hull_meV_per_atom": 81, "magnetic_order": "antiferromagnetic"}, "notes_on_the_results": {"notes": ["The free electrons' plasma energy is 3.61 eV (4.4 across c and 0.1 along c). The plasmon is given for light polarised across c, where the crystal conducts best. With the transitions between bands, the lowest plasmon lies at 1.91 eV, where that polarisation's ε₁ rises through zero and ε₂, with the free electrons' part, is 1.1. By axis, the lowest plasmons are: 1.91 eV across c and none under 8 eV (a zero at 3.55 eV is too damped) along c.", "Up to 8 eV, the mean ε₂ of the transitions between bands has a local peak of 11 at 3.3 eV. For light polarised across c, the ε₂ of the transitions between bands is already over 1 at 0.3 eV, the lowest energy that is looked at, so no onset is given. But it falls under 1 higher up. Counting only energies below 5 eV, it stays there longest from 1.38 eV, and that stretch ends at 1.99 eV. It stays under 1 from the plasmon up to 1.99 eV, which is a clear window of 0.08 eV, less than the transitions are smeared by.", "At 633 nm, by axis, ε is 0.61 + 1.2i across c and 10 + 0.22i along c. Depending on the polarisation, it reflects 8% across c and 28% along c, a contrast of 19 points by the unrounded values.", "Between 0.5 and 5 eV, a small sphere of it in water absorbs with its most prominent peak at 1.68 eV, where its cross-section for each volume is 128 μm² per μm³ and ε is −3.5 + 0.94i for the polarisation that absorbs most. The sphere's plasmon needs ε₁ near −3.5 and a small ε₂.", "From 0.62 eV to 1.83 eV the crystal is hyperbolic: ε₁ is negative for one polarisation and positive for another, and in both larger in size than ε₂. The loss matters least at 1.00 eV, where ε is −27 + 4.3i across c and 7.0 + 0.51i along c. Its lower end is set by the positive ε₁, and just beyond it ε is 2.7 + 2.9i along c. Its upper end is set by the negative ε₁, and just beyond it ε is −0.95 + 1.0i across c.", "The remaining notes are on the crystal's structure and ground state.", "The crystal's relaxation began in space group Aem2 with 8 atoms in the primitive cell, and ended within 0.03 Å of the higher symmetry of space group P4/nmm."]}, "run_times": {"this_property": ["r²SCAN single point with independent-particle optics (8 atoms, 588 k-points, 147-point k-mesh for the optics, 114 bands, k·p interpolation between the k-points, spin-polarised): 80 s on 16 vCPUs (AMD EPYC)."]}}